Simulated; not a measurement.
{"formula": "Cs3Er2Br9", "space_group": "R-3c", "property": "effective masses", "method": {"name": "r²SCAN+rVV10 without spin–orbit coupling or phonons, as the bare bands' conductivity masses, averaged over each edge's carriers at 300 K", "program": "Our DFT code and BoltzTraP2 26.3.1"}, "notes": ["A carrier's mass is the harmonic mean over directions.", "The distance to the next band is the least at one k-point, among the states within 0.1 eV of the edge.", "A density-of-states mass gives the effective density of states at 300 K, and can lie under the conductivity mass where a band isn't parabolic.", "Real 4f levels, which are left out, can lie within the gap, and then take the place of a band edge.", "The remaining notes are on the crystal's structure and ground state.", "Er is calculated as trivalent, with its 4f electrons held in the core, so their moment and levels are left out. Its PAW file is pslibrary's, regenerated with an added f projector that was set by agreement with VASP.", "The gap in r²SCAN+rVV10 is usually too narrow, but the 4f levels that are left out, above all Pr's and Tb's, can really lie inside a wide gap, and make the real one narrower still."], "caution": "Some of these results are doubtful; see the notes after them.", "values": {"electron_mass_mₑ": 3.7, "electron_masses_by_direction_mₑ": {"in the ab plane": 9.1, "along c": 1.7}, "electron_density_of_states_mass_mₑ": 3.7, "effective_density_of_conduction_states_at_300_K_per_cm3": 1.8e+20, "conduction_bottom_at": "Γ", "distance_to_the_next_conduction_band_eV": 0.0, "hole_mass_mₑ": 1.9, "hole_masses_by_direction_mₑ": {"in the ab plane": 1.8, "along c": 2.3}, "hole_density_of_states_mass_mₑ": 1.7, "effective_density_of_valence_states_at_300_K_per_cm3": 5.4e+19, "valence_top_at": "Γ", "distance_to_the_next_valence_band_eV": 0.06}, "structure": {"cell": {"a": 13.442, "c": 19.081}, "sites": [["Cs", "18e", 0.3384, 0, 0.25], ["Er", "12c", 0, 0, 0.1501], ["Br", "18e", 0.8413, 0, 0.25], ["Br", "36f", 0.0058, 0.1786, 0.415]], "relaxed_in": "r²SCAN+rVV10", "starting_structure": "a measured one from the Crystallography Open Database"}, "ground_state": {"method": "r²SCAN+rVV10", "program": "our DFT code", "energy_above_hull_meV_per_atom": 0, "magnetic_order_without_4f_moments": "none"}, "notes_on_the_results": {"notes": ["The remaining notes are on the crystal's structure and ground state.", "Learned potentials relaxed some other structures of this formula and put them higher, and DFT didn't calculate them, so one may still be lower."], "on_the_method": {"known_error": "We have no test on bands as narrow as its electrons', whose masses depend strongly on the functional, and whose real carriers often hop as small polarons."}}, "run_times": {"this_property": ["Our DFT code, r²SCAN+rVV10 single point with band energies, 5 runs (28 atoms, 3×3×3 k-mesh): from 15 s (bands at 12 k-points) to 2.2 min (bands at 320 k-points) on 16 vCPUs (AMD EPYC), summing to 5.8 min.", "BoltzTraP2, band interpolation and Boltzmann transport (28 atoms, 18 bands, 186 irreducible k-points): 6 s on 4 vCPUs (AMD EPYC).", "Together these used 93 vCPU-minutes."]}}